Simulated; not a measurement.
{"material": "amorphous B₆₈C₃₂ at 1.972 g/cm³", "nominal_atomic_percent": {"B": 68.0, "C": 32.0}, "how_its_cells_were_made": "Learned potentials (NEPs) cooled 6 melts of about 100 atoms (starting temperature 2600 to 3000 K) at 6.2 to 25 K/ps, at the stated density. Of several coolings of each, the amorphous one of lowest energy was annealed by the learned potential PET-MAD. The amorphous ones were 6 from NEP89. VASP, in r²SCAN+rVV10 without spin, then relaxed each glass's atoms at 0 K. Springs hindered gas molecules from forming while it was hot. The density is an input. So fast a quench leaves far more dangling bonds than a real film has, and the composition may really crystallise or unmix.", "cells": 6, "density": {"method": "It's an input.", "g_per_cm3": 1.97}, "pressure": {"method": "The static pressure at that density, in r²SCAN+rVV10 by our DFT code.", "known_error": "It was within 1.5 GPa of VASP's in 19 films. It depends on the quench, and isn't a prediction of a deposited film's stress.", "gpa": -5.3}, "thermal_conductivity": {"method": "Calculated by the harmonic theory of Allen and Feldman, in r²SCAN+rVV10 without spin, by our plane-wave PAW DFT code. That relaxed each cell's atoms again at its volume, to 0.003 eV/Å, and found its force constants by perturbation theory, at 500 eV and the k-point (¼, ¼, ¼). They were interpolated to 4×4×4 wavevectors. The long-ranged forces of the Born charges are left out in every cell, where the filled and empty levels at that k-point, which may be a defect's, lie within 0.5 eV, and the levels there are smeared by 0.05 eV. A mode's diffusivity sums its couplings to the others by the heat flux, and we gave that sum's delta function a Gaussian's standard deviation of 2.1 to 2.2 meV, which is four spacings of the lower half of the modes. The modes have Bose–Einstein statistics, and the structure is frozen at every temperature. Anharmonicity, the long free paths of sound waves, any electrons' heat and a film's interfaces are left out.", "known_error": "It failed its check, and can read far too low. For 17 films of silicon nitride, silicon and carbon at room temperature, it gave a median 0.7 of the measured value, and 0.4 to 1.0 for eight in ten. It told them apart no better than one constant does. Hydrogenated silicon came out at a third of the measured value, and a bulk diamond-like carbon at under a tenth. Three carbon films read 0.8 to 1.5 at room temperature, and 0.4 to 0.9 at 100 K.", "numerical_tests": "In tests on ten networks' cells, more k-points moved the value at 300 K by 1% or less, and the Born charges' forces by up to 3%. Twice the atoms raised silicon's by 11%. VASP's force constants, with our own sum, agreed within about 1% in one cell.", "cautions": ["Some of these results are doubtful; see the notes after them."], "at_300_k_w_per_m_k": 1.42, "its_standard_error_over_the_cells": 0.02, "by_cell_at_300_k_w_per_m_k": {"1": 1.45, "2": 1.48, "3": 1.45, "4": 1.43, "5": 1.35, "6": 1.38}, "thermal_diffusivity_at_300_k_mm2_per_s": 0.673, "by_temperature_w_per_m_k": {"100 K": 0.413, "150 K": 0.725, "200 K": 1.01, "250 K": 1.24, "300 K": 1.42, "400 K": 1.67, "500 K": 1.83, "600 K": 1.92}, "notes_on_the_results": {"cautions": ["In cell 2, some interpolated modes away from Γ are imaginary, and are left out.", "In cell 2, halving or doubling the Gaussian changes the value at 300 K by 12%.", "In every cell, halving or doubling the Gaussian changes the value at 100 K by 18 to 38%."]}}, "minimum_thermal_conductivity": {"method": "Cahill and Pohl's formula, for comparison, with the speeds of sound from Voigt's averages of VASP's r²SCAN+rVV10 elastic constants. For those a learned potential proposed how the ions follow a strain.", "known_error": "For 17 films, the value at 300 K was a median 0.75 of the measured one, and 0.55 to 1.5 for eight in ten. It told them apart no better than one constant does.", "longitudinal_and_transverse_speeds_km_per_s": [11.4, 6.82], "at_300_k_w_per_m_k": 1.7, "at_high_temperature_w_per_m_k": 3.1}, "thermodynamics": {"method": "Our harmonic sums over the same r²SCAN+rVV10 modes of our DFT code, at constant volume.", "known_error": "They weren't checked against measurements. They leave out anharmonicity, expansion, the glass transition and the configurational entropy.", "heat_capacity_j_per_g_k": {"100 K": 0.182, "150 K": 0.401, "200 K": 0.642, "250 K": 0.87, "300 K": 1.07, "400 K": 1.39, "500 K": 1.61, "600 K": 1.76}, "vibrational_entropy_at_300_k_j_per_k_and_mole_of_atoms": 7.65, "zero_point_energy_mev_per_atom": 127.0}, "vibrations": {"method": "Our sums over the same harmonic r²SCAN+rVV10 modes and Allen–Feldman diffusivities of our DFT code, with the cells pooled. A participation ratio is 1 where all atoms share a mode's energy equally.", "known_error": "They weren't checked against measurements. In four cells of various glasses, VASP's wavenumbers agreed within about 5 cm⁻¹ (root mean square). So small a cell describes the lowest band poorly, and overstates a localised mode's participation ratio.", "columns": ["per cent of the modes", "their mean diffusivity in mm²/s", "per cent of the conductivity at 300 K", "their mean participation ratio at Γ"], "by_wavenumber_per_cm": {"0 to 100": [0.5, 4.641, 6.5, 0.08], "100 to 200": [3.8, 1.253, 14.2, 0.4], "200 to 300": [6.7, 0.918, 16.9, 0.45], "300 to 400": [9.3, 0.766, 17.4, 0.47], "400 to 500": [11.3, 0.645, 15.5, 0.48], "500 to 600": [12.4, 0.569, 12.6, 0.5], "600 to 700": [11.9, 0.48, 8.4, 0.47], "700 to 800": [9.5, 0.387, 4.3, 0.42], "800 to 900": [8.7, 0.306, 2.4, 0.38], "900 to 1000": [8.0, 0.215, 1.2, 0.31], "1000 to 1100": [7.0, 0.147, 0.5, 0.24], "1100 to 1200": [5.7, 0.069, 0.2, 0.15], "1200 to 1300": [3.0, 0.03, 0.0, 0.09], "1300 to 1400": [1.1, 0.007, 0.0, 0.04], "1400 to 1500": [0.7, 0.004, 0.0, 0.03], "1500 to 1600": [0.3, 0.002, 0.0, 0.03], "1600 to 1700": [0.1, 0.0, 0.0, 0.02], "2000 to 2100": [0.1, 0.0, 0.0, 0.02]}}, "run_times": ["r²SCAN+rVV10 relaxation, perturbation theory and Allen–Feldman sums in our DFT code, 6 runs (100 atoms): 291 to 474 s each on 16 vCPUs (AMD EPYC)."]}